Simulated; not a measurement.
{"formula": "Pr2Ti3O8Cl2", "space_group": "Pbcn", "property": "Bader charges", "method": {"name": "r²SCAN, with Bader's analysis of the density", "program": "our DFT code", "known_error": "In our tests on ten compounds of lanthanides with 4f in the core, our DFT code's charge on the lanthanide was 0.03 to 0.08 e higher than VASP's, and no other element's differed by more."}, "notes": ["Sites are numbered by element in the order of the structure's list, and are given only where an element's atoms differ by 0.05 e or more.", "A Bader charge is not an oxidation state: in a salt it's usually smaller, and in an alloy it also counts how the atoms share the space.", "Our own script averages the atoms' charges, and gives any maximum of the density on a bond between two like atoms of a non-metal or metalloid to those atoms.", "The remaining notes are on the crystal's structure and ground state.", "Pr is calculated as trivalent, with its 4f electrons held in the core, so their moment and levels are left out. Its PAW file is pslibrary's, regenerated with an added f projector that was set by agreement with VASP.", "Pr's filled 4f level can really lie above the anions' bands, and narrow the gap greatly.", "The gap in r²SCAN is usually too narrow, unless a real 4f level lies inside it."], "values": {"mean_charges_e": {"Pr": 2.26, "Ti": 2.31, "O": -1.24, "Cl": -0.76}, "charges_of_unlike_sites_e": {"O1": -1.29, "O2": -1.2, "O3": -1.2, "O4": -1.28}, "mean_basin_volumes_Å3": {"Pr": 17.3, "Ti": 7.0, "O": 13.9, "Cl": 26.0}}, "structure": {"cell": {"a": 14.832, "b": 11.682, "c": 5.051}, "sites": [["Pr", "8d", 0.1613, 0.1377, 0.0218], ["Ti", "4c", 0, 0.5906, 0.25], ["Ti", "8d", 0.1625, 0.4237, 0.1283], ["O", "8d", 0.0766, 0.4552, 0.4377], ["O", "8d", 0.081, 0.3198, 0.9252], ["O", "8d", 0.2202, 0.3, 0.2482], ["O", "8d", 0.237, 0.4693, 0.8291], ["Cl", "8d", 0.0748, 0.1039, 0.5169]], "relaxed_in": "r²SCAN", "starting_structure": "a calculated one from the Materials Project"}, "ground_state": {"method": "r²SCAN", "program": "our DFT code", "energy_above_hull_meV_per_atom": 0, "magnetic_order_without_4f_moments": "none"}, "run_times": {"this_property": ["Our DFT code, r²SCAN single point with Bader charges (60 atoms, 60 k-points): 82 s on 16 vCPUs (Intel Xeon)."]}}